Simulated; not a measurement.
{"formula": "Na3CuSnSe4", "space_group": "P2_1/c", "property": "Bader charges", "method": {"name": "r²SCAN+rVV10, with Bader's analysis of the density", "program": "our DFT code", "known_error": "In our tests on over 100 crystals, our DFT code's and VASP's mean charges of an element differed by 0.01 e in the median, and by about 0.3 e at most, in perchlorates, where our DFT code's match a calculation with all the electrons."}, "notes": ["Sites are numbered by element in the order of the structure's list, and are given only where an element's atoms differ by 0.05 e or more.", "A Bader charge is not an oxidation state: in a salt it's usually smaller, and in an alloy it also counts how the atoms share the space.", "Our own script averages the atoms' charges, and gives any maximum of the density on a bond between two like atoms of a non-metal or metalloid to those atoms.", "The values leave out spin–orbit coupling.", "The remaining notes are on the crystal's structure and ground state.", "r²SCAN+rVV10 puts Cu's and Ag's filled d levels too high, so such a compound's gap is typically 0.6 to 1.1 eV too narrow, and can close."], "values": {"mean_charges_e": {"Na": 0.86, "Cu": 0.36, "Sn": 1.25, "Se": -1.05}, "charges_of_unlike_sites_e": {"Se1": -1.08, "Se2": -1.02, "Se3": -1.02, "Se4": -1.07}, "mean_basin_volumes_Å3": {"Na": 10.0, "Cu": 15.9, "Sn": 20.7, "Se": 38.9}}, "structure": {"cell": {"a": 6.845, "b": 10.13, "c": 14.478, "beta": 117.68}, "sites": [["Na", "4e", 0.1005, 0.1192, 0.125], ["Na", "4e", 0.2446, 0.606, 0.0158], ["Na", "4e", 0.3172, 0.1363, 0.8767], ["Cu", "4e", 0.1159, 0.6073, 0.2103], ["Sn", "4e", 0.3914, 0.6376, 0.8044], ["Se", "4e", 0.1159, 0.6795, 0.6146], ["Se", "4e", 0.2127, 0.1011, 0.6585], ["Se", "4e", 0.2742, 0.0744, 0.358], ["Se", "4e", 0.3577, 0.6596, 0.3995]], "relaxed_in": "r²SCAN+rVV10", "starting_structure": "a measured one from the Crystallography Open Database"}, "ground_state": {"method": "r²SCAN+rVV10", "program": "our DFT code", "energy_above_hull_meV_per_atom": 21, "magnetic_order": "none"}, "run_times": {"this_property": ["Our DFT code, r²SCAN+rVV10 single point with Bader charges (36 atoms, 54 k-points): 45 s on 16 vCPUs (AMD EPYC)."]}}